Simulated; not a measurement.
{"step": "AlH(acac)* → AlH* + acac*", "abbreviations": {"acac": "acetylacetonate, C5H7O2"}, "face": "θ-CuAl₂(001)", "about": "Part of a network of reactions for the thermal atomic layer deposition of CuAl2 on itself. The slab was cut from the crystal at rev-vdW-DF2's lattice (a = 6.044, c = 4.870 Å), and is 7.1 Å thick, with its lowest 55% of atoms held and Al outermost. In rev-vdW-DF2 it had the lowest surface energy of 29 endings of 9 low-index faces that aren't polar, each in its smallest cell, at chemical potentials midway between those of the film's equilibria with its two neighbouring solids. In rev-vdW-DF2's tests of this slab with Cl, CO and an adatom, a finer k-mesh than the energies' moved an energy of adsorption by up to 0.07 eV (5.8%), a wider cell (where the site was the same) by 0.02 eV (1.8%), and more held layers by 0.10 eV (8.0%), where the percentages are of those energies' mean size. The film is taken to be this form of the crystal, though it may grow in another, or be amorphous.", "method": "Plane-wave PAW DFT in our DFT code. rev-vdW-DF2 made the structures and vibrations, from starts that learned potentials proposed, and r²SCAN+rVV10, optB88-vdW and RPBE are single points on those structures. optB88-vdW is close kin to rev-vdW-DF2, so their agreement shows little, and RPBE has no dispersion, so it binds large fragments too weakly. A star marks what is adsorbed. Each fragment is alone in its cell on a clean face, where a film that grows is crowded and rough. Energies are electronic, with no zero-point energy unless they say so. The slab is Al64Cu24, with its lowest 48 atoms held, in a cell of 1.46 nm² by 25 Å, with a dipole correction. Its k-mesh is 3×3 for structures and 3×3 for energies, which are extrapolated from a Gaussian smearing of 0.2 eV. Each energy had a search for lower electronic states. rev-vdW-DF2's also tested for a magnet, and the other methods have spin only where it found one. Wavenumbers are with the slab held still, so by the reduced mass the stretch of a bond to one of its atoms is too low, by up to about half where that atom is much the lighter. Reactants and products are each at their lowest found, and apart, from runs that aren't among those timed here. Atoms count as bonded within 1.22 times the sum of their covalent radii plus 0.1 Å, and hollows of different stacking aren't told apart.", "search": "The learned potential PET-MAD began 32 scans, and refined the lowest, which it also tried at 24 other places. Another learned potential climbed from 32 copies of the lowest tops. DFT tried 4 of the lowest paths, and a lower one may exist. Moves between sites and conformers are taken to be faster than the step. One calculator jumped between all these structures, which is the likely cause of any warning on its trajectory's energy.", "known_errors": ["Against 15 barriers of small molecules on Ru, Rh, Ir and NiAl, derived from measurements (three are those of functionals that match molecular beams, one of them RPBE), the mean absolute error was 0.41 eV (46% of the mean size) in rev-vdW-DF2, 0.50 (55%) in r²SCAN+rVV10, 0.35 (39%) in optB88-vdW and 0.16 (18%) in RPBE. On average rev-vdW-DF2 put the 7 from the gas 0.56 eV (77%) too low, the 5 splittings on the surface 0.29 eV (31%) too low and the 3 recombinations 0.28 eV (22%) too high. In rev-vdW-DF2, 29 differences between them of over 0.2 eV (0.87 on average) were 58% off, and 86% had the right sign. So rev-vdW-DF2 missed our pass mark (0.2 eV and 25%, with differences under 50% off and 85% right in sign). RPBE met it. Trends between faces are barely tested. No measured case had a halogen, a precursor or a large ligand, or was on Mo or a silicide.", "In all 26 whole reactions that were checked against tabulated enthalpies (of metal halides, carbonyls and RuO₄), all four methods put the way from the gaseous precursor to the film too far uphill, by a mean 1.6 to 1.9 eV a molecule (47% to 57% of the mean size). Their spread doesn't show this error, and how it's shared among the steps is unknown.", "A random 162 steps were searched again on PET-MAD alone, about three times as hard and from another seed. In rev-vdW-DF2 its top was over 0.1 eV lower (about 14% of a typical barrier) in 24, and that much higher in 11. Only 10 of the lower ones were converged saddles that lead to the products, and those were at most 0.5 eV lower.", "As a test of the program alone, VASP made r²SCAN+rVV10 single points on the same structures for 1099 steps of smaller fragments without spin. Its barriers differed from our DFT code's by a mean 0.004 eV (0.6% of their mean size), and by at most 0.03."], "outcome": "The top is a saddle that was converged on DFT's forces, with a negative curvature along its mode. DFT relaxations from its two sides gave the structures before and after it. Those could stop at 0.05 eV/Å, so either may be a shelf and no true minimum.", "top_above_the_reactants_eV": {"rev-vdW-DF2": 0.82, "r²SCAN+rVV10": 0.85, "optB88-vdW": 0.91, "RPBE": 0.83, "range": "0.09 eV, 11% of their mean size (0.09 eV without RPBE)"}, "reaction_energy_eV": {"rev-vdW-DF2": 0.27, "r²SCAN+rVV10": 0.28, "optB88-vdW": 0.35, "RPBE": 0.19, "range": "0.16 eV, 59% of their mean size (0.08 eV without RPBE)", "signs": "agree"}, "rates": {"about": "By transition-state theory, at kT/h over the highest in free energy of the top and the two sides, with no tunnelling, diffusion or count of equivalent paths. Where two fragments meet, a constant is per site, and is to be multiplied by both coverages. The adsorbate's atoms vibrate harmonically on a rigid slab, with imaginary modes and those under 50 cm⁻¹ raised to that, which understates the entropy of what is loosely bound.", "°C": [200, 300, 400], "forward": {"rev-vdW-DF2_zero_point_change_to_the_top_eV": -0.06, "rev-vdW-DF2_prefactor_over_the_top_at_300_°C_per_s": "1.3e+13", "log10_rate_constant_per_s": {"rev-vdW-DF2": [4.9, 6.4, 7.5], "r²SCAN+rVV10": [4.6, 6.2, 7.3], "optB88-vdW": [4.0, 5.6, 6.8], "RPBE": [4.9, 6.4, 7.4], "range": [0.9, 0.8, 0.7], "range_without_RPBE": [0.9, 0.8, 0.7]}}, "backward": {"rev-vdW-DF2_zero_point_change_to_the_top_eV": -0.02, "rev-vdW-DF2_prefactor_over_the_top_at_300_°C_per_s": "7.3e+12", "log10_rate_constant_per_s": {"rev-vdW-DF2": [7.2, 8.2, 8.9], "r²SCAN+rVV10": [7.0, 8.1, 8.9], "optB88-vdW": [7.0, 8.1, 8.8], "RPBE": [6.3, 7.5, 8.4], "range": [0.9, 0.7, 0.5], "range_without_RPBE": [0.2, 0.1, 0.1]}}}, "in_rev-vdW-DF2": {"apart": {"AlH(acac)*": "Al to 3 Al; O to 1 Al (×2); C to 1 Al", "AlH*": "Al to 4 Al and 1 Cu; H to 1 Al", "acac*": "C to 1 Al (×2); O to 2 Al; O to 1 Al"}, "along_the_path": {"before": {"eV_against_the_top_on_the_structures_mesh": -0.44, "parting_Al1–O7_Å": 1.87, "bonded": "Al to 3 Al and 1 Cu; O to 1 Al; C to 1 Al; O to 2 Al"}, "top": {"eV_against_the_top_on_the_structures_mesh": 0.0, "parting_Al1–O7_Å": 2.79, "bonded": "Al to 4 Al and 1 Cu; O to 1 Al; C to 1 Al; O to 2 Al"}, "after": {"eV_against_the_top_on_the_structures_mesh": -0.11, "parting_Al1–O7_Å": 3.4, "bonded": "Al to 4 Al and 1 Cu; O to 2 Al (×2); C to 1 Al"}}, "at_the_top": {"bonds_to_the_slab_Å": {"Al1–Cu(s)": [2.52], "Al1–Al(s)": [2.59, 2.6, 2.98, 3.05], "O7–Al(s)": [1.82], "C10–Al(s)": [2.08], "O15–Al(s)": [1.85, 1.89]}, "own_bonds_Å": {"C2–C6": 1.49, "C6–O7": 1.36, "C6–C8": 1.35, "C8–C10": 1.48, "C10–C11": 1.52, "C10–O15": 1.53, "Al1–H16": 1.6}, "bader_charge_e": "not given, as its basins were doubtful", "work_function_eV": {"clean": 4.06, "with_it": 4.01}, "d_band_centre_of_the_bonded_atoms_when_clean_eV": -3.8, "largest_move_of_a_slab_atom_Å": 0.39, "wavenumbers_cm-1": "46i 78 102 133 147 169 179 215 225 248 251 255 281 284 326 403 439 484 524 530 586 627 691 767 884 938 991 1011 1016 1056 1149 1185 1302 1344 1359 1413 1418 1421 1428 1611 1819 2900 2906 2959 2967 2996 3036 3072", "structure_Å": "Al1 0.00 0.00 1.56; C2 3.27 2.19 3.74; H3 4.20 1.89 3.22; H4 3.52 2.89 4.54; H5 2.83 1.28 4.18; C6 2.31 2.80 2.76; O7 1.98 1.96 1.75; C8 1.83 4.06 2.85; H9 2.17 4.67 3.69; C10 0.88 4.75 1.94; C11 -0.02 5.68 2.73; H12 -0.61 5.12 3.48; H13 -0.71 6.25 2.09; H14 0.60 6.43 3.27; O15 -0.03 3.76 1.22; H16 -0.44 0.66 2.95; Cu(s) -0.07 0.57 -0.90; Al(s) 1.02 2.49 0.29; Al(s) 2.11 -0.72 0.24; Al(s) -2.26 1.35 0.02; Al(s) -1.18 -1.78 0.09; Al(s) 1.89 5.54 0.30; Al(s) -1.13 4.52 -0.06"}}, "doubts": ["Some of these results are doubtful; see the notes after them."], "notes_on_the_results": {"doubts": ["AlH(acac)* moves an atom of the slab by 0.76 Å, so it doesn't simply lie on the face as that was cut.", "acac* moves an atom of the slab by 0.8 Å, so it doesn't simply lie on the face as that was cut."]}, "run_times": ["a search for a fragment's poses with the learned potential PET-MAD (104 atoms): 937 s on 16 vCPUs (AMD EPYC).", "a search for a step's saddles with the learned potential PET-MAD (104 atoms): 2,000 s on 16 vCPUs (AMD EPYC).", "rev-vdW-DF2 search for a saddle and its ends in our DFT code, with the learned potential PET-MAD choosing the steps, 2 runs (104 atoms): 641 to 1,150 s each on 16 vCPUs (AMD EPYC).", "rev-vdW-DF2 relaxation of a slab in our DFT code (88 atoms): 45 s on 16 vCPUs (AMD EPYC).", "rev-vdW-DF2 single point on a slab in our DFT code, with a search for lower electronic states, 3 runs (88 to 104 atoms): 29 to 290 s each on 16 vCPUs (AMD EPYC).", "r²SCAN+rVV10 single point on a slab in our DFT code, with a search for lower electronic states, 2 runs (88 to 104 atoms): 112 to 212 s each on 16 vCPUs (AMD EPYC).", "optB88-vdW single point on a slab in our DFT code, with a search for lower electronic states, 2 runs (88 to 104 atoms): 32 to 97 s each on 16 vCPUs (AMD EPYC).", "RPBE single point on a slab in our DFT code, with a search for lower electronic states, 2 runs (88 to 104 atoms): 34 to 71 s each on 16 vCPUs (AMD EPYC).", "searches for saddles and their ends with a learned potential, and not DFT (104 atoms): 23 s on one shared H100.", "rev-vdW-DF2 force constants of an adsorbate by finite differences in our DFT code, 3 runs (104 atoms): 1,094 to 1,246 s each on 16 vCPUs (AMD EPYC)."]}